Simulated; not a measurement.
{"molecule": "Ru(chd)(CO)2", "what": "The cross section and rate for the ionisation of dicarbonyl(1,3-cyclohexadiene)ruthenium by electrons, with its polarisability, in the gas", "formula": "C8H8O2Ru", "ligands": {"chd": "1,3-cyclohexadiene", "CO": "carbonyl"}, "about": "Each species is calculated as one molecule in vacuum, in its lowest form found. Molecules are chosen to fill series, and some have never been made.", "series": ["The ions of Ru(CO)2L (L neutral), in the gas", "The ions of Ru(chd)(CO)ₙ, in the gas"], "method": {"structure": "The lowest form found of the neutral, a singlet, from starts that the learned potential OrbMol-v2 proposed. It was relaxed in ωB97X-D3(BJ), in PySCF.", "cross_section": "The binary-encounter-Bethe (BEB) model of Kim and Rudd (Phys. Rev. A 50, 3954), a formula with no fitted constant, on the binding and kinetic energies of Hartree–Fock orbitals from PySCF 2.15.1. Those are in def2-TZVP. The level with the largest share (51%) of the orbital that ωB97X-D3(BJ)'s ion lacks is moved to ωB97M-V's vertical ionisation energy, as is any that lies above that, and the others keep Hartree–Fock's energies, which are often too deep. The rates depend strongly on those levels, so they're rougher than the peak. It's the total over all the ions that a collision gives, but leaves out excitation followed by autoionisation. Orbitals of like energies are listed together. Atoms beyond Ne have that basis uncontracted, and SBKJC core potentials, after Huo and Kim (Chem. Phys. Lett. 319, 576). Ionisation from those cores is left out.", "on_G₀W₀'s_levels": "The same sum, on ωB97X-D3(BJ)'s orbitals in that basis, with their binding energies from PySCF's G₀W₀ (density-fitted, by analytic continuation), and with no level moved. Each estimates a band of the photoelectron spectrum, without spin–orbit coupling, though beyond about 20 eV a real band often breaks up into satellites. Levels that DFT puts deeper than 40 eV only keep DFT's energies, and are marked so. A level's make-up is Löwdin's, in the free atoms' orbitals.", "dipole_and_polarisability": "ωB97M-V without its VV10 term, in PySCF, with all electrons in x2c-TZVPPall and diffuse functions. The polarisability is the electronic part alone, from the dipole in small static fields."}, "checks_against_measurements": ["On 1 measured peak cross section of a transition metal's compound, BEB on Hartree–Fock's levels is off by 0.30 Å² (2.0%), but that is too few to judge. BEB on G₀W₀'s levels is off by 9.7%.", "The rates, and the cross sections away from the peak, aren't checked.", "On 23 measured first photoelectron bands of transition metals' compounds (mostly closed shells), G₀W₀ is off by a mean of 0.25 eV (2.6%) and at most 0.7 eV, which passes the limit of 5% that was set beforehand. Their deeper levels aren't checked.", "On 16 measured polarisabilities (of hydrides, halides, three metallocenes and OsO4), ωB97M-V is off by a mean of 0.31 Å³ (3.6%), which passes the limit of 6% that was set beforehand, as do its trends. It had no case like this one, so this counts as unchecked."], "vertical_ionisation_energy_eV": {"ωB97M-V": 7.84, "PBE0-D3(BJ)": 7.88, "r²SCAN-D4": 7.9, "B2GP-PLYP-D3(BJ)": 8.13}, "Hartree–Fock_orbitals_[binding_eV,kinetic_eV,electrons]": [[8.3, 40.2, 2, "moved to the ionisation energy"], [9.7, 43.8, 2], [9.9, 54.8, 2], [10.5, 56.4, 2], [10.7, 63.0, 2], [12.1, 37.3, 2], [13.0, 36.2, 4], [13.7, 28.9, 2], [15.3, 34.0, 4], [15.9, 33.3, 2], [16.6, 36.2, 2], [17.0, 51.4, 6], [17.4, 48.9, 4], [17.8, 45.3, 2], [18.4, 35.0, 2], [19.1, 26.4, 2], [21.6, 67.8, 4], [22.6, 37.3, 4], [27.1, 39.4, 2], [27.7, 38.0, 2], [30.9, 37.6, 2], [40.6, 77.3, 4], [59.9, 59.5, 6], [87.3, 37.1, 2], [306.7, 436.0, 16], [561.7, 794.4, 4]], "BEB_cross_section_Å²": {"8 eV": 0.0308, "10 eV": 0.481, "12 eV": 1.52, "15 eV": 3.63, "20 eV": 8.05, "30 eV": 15.5, "50 eV": 22.1, "70 eV": 23.8, "100 eV": 23.6, "200 eV": 19.3, "500 eV": 11.6, "1000 eV": 7.13}, "its_peak": {"eV": 80, "Å²": 24.0}, "BEB_rate_coefficient_for_Maxwellian_electrons_m³_per_s": {"kT = 2 eV": {"value": 8.2e-16, "with_the_methods'_highest_and_lowest_ionisation_energies": [7.4e-16, 8.2e-16]}, "kT = 3 eV": {"value": 5.4e-15, "with_the_methods'_highest_and_lowest_ionisation_energies": [5.1e-15, 5.4e-15]}, "kT = 5 eV": {"value": 3.2e-14, "with_the_methods'_highest_and_lowest_ionisation_energies": [3.1e-14, 3.2e-14]}, "kT = 10 eV": {"value": 1.6e-13, "with_the_methods'_highest_and_lowest_ionisation_energies": [1.6e-13, 1.6e-13]}}, "on_G₀W₀'s_levels": {"G₀W₀_levels_[binding_eV,kinetic_eV,electrons,make-up]": [[8.0, 46.6, 2, "44% C 2p, 37% Ru 4d"], [8.4, 55.8, 2, "62% Ru 4d, 24% C 2p"], [8.5, 62.7, 2, "81% Ru 4d"], [8.8, 55.4, 2, "58% Ru 4d, 21% C 2p"], [9.7, 45.0, 2, "50% C 2p, 31% Ru 4d"], [11.3, 37.1, 2, "76% C 2p"], [12.0, 36.5, 4, "74% C 2p"], [12.8, 30.6, 2, "60% C 2p, 31% H 1s"], [14.0, 35.2, 4, "73% C 2p"], [14.5, 36.8, 2, "71% C 2p"], [15.1, 51.0, 10, "48% O 2p, 32% C 2p"], [15.4, 49.5, 2, "46% O 2p, 35% C 2p"], [15.8, 33.6, 2, "58% C 2p"], [16.6, 35.9, 2, "37% H 1s, 34% C 2p"], [17.3, 26.5, 2, "61% C 2p, 25% H 1s"], [18.4, 66.9, 4, "45% O 2p, 24% C 2s"], [19.9, 37.8, 4, "42% C 2p, 34% C 2s"], [23.3, 40.5, 2, "59% C 2s, 24% C 2p"], [24.0, 38.9, 2, "57% C 2s, 23% C 2p"], [26.3, 38.3, 2, "66% C 2s"], [34.0, 78.4, 4, "58% O 2s"], [53.0, 59.9, 6, "97% Ru 4p", "DFT's"], [76.4, 37.4, 2, "93% Ru 4s", "DFT's"], [280.6, 435.5, 16, "99% C 1s", "DFT's"], [524.7, 793.7, 4, "100% O 1s", "DFT's"]], "BEB_cross_section_Å²": {"8 eV": 0.00795, "10 eV": 0.942, "12 eV": 2.35, "15 eV": 5.13, "20 eV": 11.0, "30 eV": 19.6, "50 eV": 26.6, "70 eV": 28.2, "100 eV": 27.7, "200 eV": 22.3, "500 eV": 13.3, "1000 eV": 8.12}, "its_peak": {"eV": 76, "Å²": 28.3}, "BEB_rate_coefficient_for_Maxwellian_electrons_m³_per_s": {"kT = 2 eV": 1.2e-15, "kT = 3 eV": 7.9e-15, "kT = 5 eV": 4.3e-14, "kT = 10 eV": 2e-13}, "agreement": "Its first level, at 7.95 eV, is 1% above ωB97M-V's vertical ionisation energy without its spin–orbit shift. Its peak is 18% above that on Hartree–Fock's levels, and its rate at kT = 3 eV is 45% above theirs."}, "in_ωB97M-V": {"dipole_moment_D": 2.5, "mean_polarisability_Å³": 19.5}, "atoms_in_ωB97X-D3(BJ)_Å": "Ru 0.000 0.000 0.000; C -1.622 -1.155 -2.201; C -1.989 -2.039 -0.993; C -0.872 -2.037 0.048; C 0.484 -2.097 -0.388; C 0.843 -1.288 -1.494; C -0.268 -0.490 -1.994; H -2.379 -0.369 -2.352; H -1.596 -1.745 -3.134; H -2.920 -1.688 -0.522; H -2.180 -3.077 -1.318; H -1.103 -2.544 0.991; H 1.260 -2.587 0.211; H 1.870 -1.221 -1.862; H -0.017 0.262 -2.751; C 0.949 1.581 -0.440; O 1.513 2.525 -0.763; C -1.627 0.847 0.482; O -2.673 1.301 0.607", "run_times": ["ωB97X-D3(BJ) relaxations of a neutral species, with its vibrations, and its single points in four functionals and with spin–orbit coupling, and its ions at that structure, its Hartree–Fock orbitals and its dipole in small fields, in PySCF (19 atoms): 1,511 s on 16 vCPUs (AMD EPYC).", "ωB97X-D3(BJ) single points of a neutral and its cation, with the neutral's Hartree–Fock orbitals and G0W0 levels, in PySCF (19 atoms): 185 s on 16 vCPUs (AMD EPYC)."]}